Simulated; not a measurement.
{"material": "amorphous SiO₂/largely crystalline HfO₂ with an oxide layer of Th, at 10.9×10¹⁴ cations/cm²", "family": "thinner and thicker dipole layers between amorphous silica and largely crystalline hafnia", "design": {"dopant": "Th", "codopant": null, "share": 50, "cations": 12}, "added_cations_1e14_per_cm2": {"Th": 10.88}, "method": "Learned potentials made this structure. NEP89 quenched the two films, and PET-MAD relaxed them, and then, with every mass set to 25 u, melted the middle of the stack at 5000 K, held it at 3200 K for 4.5 ps, cooled it to 1400 K in 9 ps and then to 100 K, and relaxed it. r²SCAN at 500 eV (PAW, Γ point, dipole correction) then relaxed it for up to 12 steps, towards 0.12 eV/Å. Atoms tagged 0 stayed where the potentials put them, and those tagged 2 moved as one body. The undoped stacks' and crystalline oxides' values were calculated beforehand in the DFT code, with the same PAW files. A threshold shift is the vacuum step of a blank, which is the same stack with a layer of HfO₂, less this stack's. The blank's layer has as many cations as this one. What HSE06 adds to the blank is taken from a blank with eight. No cell was tested for whether bonds still join the silica to the hafnia.", "check_against_measurements": "At this dose the method failed its check. With La, Al and Y, mean shifts from the blank were 0.37 V off, where predicting no shift gives 0.29, though the three came out in the measured order. From the stack with no layer, which wasn't the check's zero, they were 0.20 V off. The measured values were interpolated or scaled from other doses, and the other elements and quantities are unchecked at this one. No measured shift was compared for Th.", "limits": "There is no silicon channel, gate metal or fixed charge, and the layer was put at the interface by hand. The potentials have no explicit long-range electrostatics. PET-MAD's energies favour large dipoles more than r²SCAN's do, so it probably exaggerates differences between layers. The slab's free faces can set its gap. The melt's height is fixed by an assumed volume for each oxide, which the added thickness mostly repeats.", "note": "This is one small glass. Its step scatters from glass to glass by 0.6 to 1.2 V, depending on the layer, so only the mean of many is a prediction. A state's shares are as the DFT code divides it among the atoms, and another division would give other shares.", "zero_of_the_shifts": "The blank only adds HfO₂ to HfO₂, which should shift nothing, yet its vacuum step lies 0.41 ± 0.05 V from that of the stack with no layer, for an unknown cause. So the zero of these shifts is unsure by about that much, and those from the blank were mostly more negative than the measured ones.", "threshold_shift_of_all_cells_V": {"mean": -0.515, "standard_error": 0.069, "cells": 127, "mean_from_the_stack_with_no_layer": -0.105}, "r2SCAN": {"vacuum_step_hafnia_less_silica_eV": -0.931, "slab_gap_eV": 4.003, "highest_filled_state_shares": {"O": 0.9, "Si": 0.0, "Hf": 0.01, "Th": 0.08}, "lowest_empty_state_shares": {"O": 0.59, "Si": 0.31, "Hf": 0.01, "Th": 0.09}, "threshold_shift_V": -0.138, "largest_force_left_eV_per_angstrom": 0.373, "dopants": {"Th": {"effective_coordination_number": 5.97, "oxygen_bond_angstrom": 2.345, "share_of_its_oxygens_on_Si": 0.4, "share_of_its_oxygens_on_Hf": 0.36}}, "Si_O_Si_bridges": 39, "oxygens_on_one_Si": 17, "O_O_bonds": 0}, "HSE06_on_that_structure": {"vacuum_step_hafnia_less_silica_eV": -1.018, "slab_gap_eV": 5.04}, "structure_from_the_learned_potentials": {"cell_angstrom": [10.5, 10.5, 31.0], "elements": "O O Si O Si O Si O O O O Si O Si O O Si O O O O O O Si O O O O Si O O O Si Si Si O O Si O O Si O Si O O Si Si O O Si O Si Si O Si Si O O O O O O O O O O O Si O O Si Si O O Hf Hf O O O Hf Hf O O O O Hf Hf O Hf O Hf Hf O O O O O O O Hf Hf O O O O O O O O O Hf Hf O O O Hf Hf O O Hf O Hf O O O O Hf O Hf Hf O Hf Hf O O O O O Hf O Hf O O O O Th O O O Th Th Th O O O O Th Th O Th O Th O O Th O O O Th O O O O O Th O O Th O O", "tags": "000011001110110101010000001100001000010110110011101011110100011001001010111221221112122122212111212211112111122112121222212221112221122212121221111111111111111111111111111111111111", "positions_angstrom": [[2.664, 7.051, 7.298], [5.564, 3.476, 7.77], [6.219, 0.589, 6.8], [2.446, 10.055, 8.71], [7.695, 7.011, 15.455], [0.429, 5.718, 14.42], [6.163, 3.412, 6.269], [1.375, 8.033, 5.266], [3.923, 0.313, 11.691], [4.955, 8.443, 11.459], [0.835, 8.018, 9.882], [8.824, 4.387, 7.087], [6.428, 6.112, 9.666], [5.889, 4.979, 10.761], [7.292, 1.156, 7.912], [10.326, 6.377, 11.893], [5.41, 6.345, 5.776], [3.731, 7.082, 9.678], [6.736, 7.254, 5.466], [0.084, 10.475, 9.706], [0.376, 8.959, 7.517], [8.032, 5.595, 7.767], [9.531, 3.603, 8.328], [0.558, 3.048, 8.35], [3.46, 4.846, 8.348], [6.916, 9.828, 6.065], [1.584, 9.993, 12.879], [5.989, 0.037, 10.097], [0.179, 8.973, 5.919], [4.008, 6.889, 5.082], [3.392, 2.081, 8.37], [5.607, 4.732, 5.452], [1.235, 3.258, 11.475], [7.649, 8.38, 6.257], [3.836, 6.4, 8.225], [9.908, 4.815, 5.947], [5.872, 1.86, 5.803], [5.313, 10.003, 11.566], [5.21, 6.528, 7.374], [10.199, 3.2, 12.028], [6.125, 4.574, 15.692], [7.77, 8.082, 7.868], [3.964, 7.144, 11.302], [8.814, 7.076, 9.927], [9.162, 8.438, 5.62], [3.307, 0.58, 7.747], [7.694, 6.738, 8.834], [9.372, 0.504, 13.767], [2.198, 4.262, 12.215], [0.934, 4.253, 5.841], [0.32, 8.593, 15.889], [4.21, 3.451, 8.634], [7.165, 0.926, 9.508], [1.756, 1.719, 11.814], [0.965, 9.373, 8.952], [2.684, 0.66, 12.67], [0.987, 2.714, 5.22], [4.986, 3.718, 10.11], [1.383, 4.032, 7.371], [1.86, 5.415, 5.208], [4.829, 0.07, 7.496], [1.159, 3.189, 9.838], [8.204, 1.497, 10.481], [2.594, 0.757, 6.292], [7.766, 3.491, 6.288], [7.533, 8.609, 15.768], [0.278, 0.039, 5.412], [2.464, 6.873, 5.678], [4.841, 5.809, 11.712], [0.528, 1.597, 7.601], [10.062, 7.563, 10.822], [1.073, 1.298, 6.071], [7.643, 2.426, 20.022], [2.229, 5.531, 16.54], [8.85, 5.1, 21.802], [2.42, 8.738, 25.498], [0.949, 8.741, 24.104], [2.016, 8.646, 20.114], [8.92, 8.75, 23.897], [2.422, 1.736, 25.497], [8.761, 8.926, 21.823], [10.132, 0.034, 22.172], [7.243, 5.363, 20.656], [1.274, 10.49, 25.918], [6.005, 3.958, 17.24], [2.421, 5.234, 25.495], [10.337, 3.488, 24.382], [2.208, 1.667, 20.1], [7.674, 5.24, 25.482], [3.719, 6.987, 25.867], [5.084, 6.989, 24.392], [3.502, 1.67, 21.738], [3.717, 10.488, 25.873], [7.616, 3.447, 22.309], [4.065, 6.718, 18.08], [9.779, 7.006, 22.115], [8.92, 1.739, 23.9], [7.618, 0.228, 21.829], [0.952, 5.237, 24.099], [5.081, 10.489, 24.394], [0.966, 3.442, 20.401], [0.741, 3.245, 15.585], [4.814, 10.445, 22.267], [2.152, 6.949, 21.992], [3.666, 8.743, 23.912], [4.728, 6.929, 22.063], [10.139, 5.141, 20.253], [5.091, 1.754, 20.371], [2.584, 7.474, 14.88], [6.196, 8.74, 24.098], [5.085, 3.488, 24.391], [0.935, 10.489, 20.386], [10.159, 3.475, 22.197], [6.198, 1.737, 24.105], [4.722, 4.802, 20.078], [10.339, 6.989, 24.38], [3.41, 8.685, 21.728], [8.971, 6.992, 25.85], [6.528, 10.487, 25.916], [7.673, 8.74, 25.483], [8.924, 5.241, 23.897], [3.419, 5.282, 21.758], [1.274, 3.489, 25.918], [8.969, 10.492, 25.86], [3.67, 1.736, 23.911], [7.04, 8.441, 21.059], [4.024, 1.112, 15.844], [0.535, 7.071, 18.302], [7.675, 1.738, 25.487], [10.336, 10.492, 24.385], [3.718, 3.484, 25.867], [6.088, 10.358, 20.538], [8.826, 1.832, 21.724], [6.198, 5.24, 24.097], [6.529, 3.492, 25.913], [1.276, 6.986, 25.913], [2.356, 3.472, 21.884], [8.968, 3.49, 25.853], [0.782, 6.963, 20.396], [3.67, 5.235, 23.911], [6.19, 3.556, 20.879], [0.952, 1.74, 24.102], [6.53, 6.991, 25.911], [4.806, 3.506, 22.327], [4.653, 8.976, 20.097], [5.886, 7.008, 19.633], [2.193, 5.33, 20.045], [9.914, 8.789, 20.174], [7.167, 4.525, 11.628], [10.498, 5.061, 16.807], [0.638, 1.716, 17.051], [10.028, 0.62, 11.698], [1.256, 3.615, 18.357], [0.638, 10.294, 18.314], [10.198, 1.751, 20.189], [7.588, 7.586, 18.509], [9.199, 8.803, 17.751], [2.386, 8.01, 17.096], [3.147, 2.346, 17.029], [7.519, 0.041, 14.683], [3.241, 1.291, 14.036], [0.665, 8.008, 13.753], [2.72, 7.118, 12.32], [9.724, 8.821, 11.824], [3.545, 4.472, 17.995], [6.019, 1.172, 15.971], [2.328, 10.446, 21.93], [4.587, 4.358, 15.139], [8.853, 4.845, 13.044], [7.14, 10.472, 18.822], [6.317, 6.217, 15.757], [3.299, 9.979, 16.526], [8.253, 6.828, 13.939], [8.85, 0.527, 16.631], [2.754, 5.303, 14.126], [9.323, 3.094, 17.501], [7.411, 4.034, 14.824], [7.438, 1.978, 17.801], [8.873, 6.556, 16.469], [6.322, 10.322, 12.767]]}, "structure_after_r2SCAN": {"cell_angstrom": [10.5, 10.5, 31.0], "elements": "O O Si O Si O Si O O O O Si O Si O O Si O O O O O O Si O O O O Si O O O Si Si Si O O Si O O Si O Si O O Si Si O O Si O Si Si O Si Si O O O O O O O O O O O Si O O Si Si O O Hf Hf O O O Hf Hf O O O O Hf Hf O Hf O Hf Hf O O O O O O O Hf Hf O O O O O O O O O Hf Hf O O O Hf Hf O O Hf O Hf O O O O Hf O Hf Hf O Hf Hf O O O O O Hf O Hf O O O O Th O O O Th Th Th O O O O Th Th O Th O Th O O Th O O O Th O O O O O Th O O Th O O", "tags": "000011001110110101010000001100001000010110110011101011110100011001001010111221221112122122212111212211112111122112121222212221112221122212121221111111111111111111111111111111111111", "positions_angstrom": [[2.664, 7.051, 7.298], [5.564, 3.476, 7.77], [6.219, 0.589, 6.8], [2.446, 10.055, 8.71], [7.839, 6.881, 15.407], [0.58, 5.608, 14.344], [6.163, 3.412, 6.269], [1.375, 8.033, 5.266], [4.016, 0.248, 11.596], [5.145, 8.389, 11.422], [0.799, 8.077, 9.913], [8.824, 4.387, 7.087], [6.442, 6.082, 9.65], [5.921, 4.941, 10.744], [7.292, 1.156, 7.912], [10.333, 6.435, 11.863], [5.41, 6.345, 5.776], [3.809, 7.124, 9.639], [6.736, 7.254, 5.466], [0.046, 10.508, 9.638], [0.376, 8.959, 7.517], [8.032, 5.595, 7.767], [9.531, 3.603, 8.328], [0.558, 3.048, 8.35], [3.46, 4.846, 8.348], [6.916, 9.828, 6.065], [1.697, 10.101, 12.892], [6.122, -0.02, 10.069], [0.179, 8.973, 5.919], [4.008, 6.889, 5.082], [3.392, 2.081, 8.37], [5.607, 4.732, 5.452], [1.388, 3.317, 11.414], [7.649, 8.38, 6.257], [3.836, 6.4, 8.225], [9.908, 4.815, 5.947], [5.872, 1.86, 5.803], [5.424, 9.962, 11.513], [5.21, 6.528, 7.374], [10.382, 3.263, 12.016], [6.377, 4.422, 15.716], [7.77, 8.082, 7.868], [4.088, 7.153, 11.246], [8.763, 7.171, 9.964], [9.162, 8.438, 5.62], [3.307, 0.58, 7.747], [7.694, 6.745, 8.841], [9.41, 0.899, 13.631], [2.391, 4.354, 12.021], [0.934, 4.253, 5.841], [0.751, 8.526, 15.723], [4.21, 3.451, 8.634], [7.269, 0.912, 9.504], [1.947, 1.788, 11.745], [0.954, 9.395, 8.946], [2.838, 0.706, 12.602], [0.987, 2.714, 5.22], [4.985, 3.701, 10.104], [1.383, 4.032, 7.371], [1.86, 5.415, 5.208], [4.829, 0.07, 7.496], [1.203, 3.167, 9.8], [8.288, 1.547, 10.461], [2.594, 0.757, 6.292], [7.766, 3.491, 6.288], [7.711, 8.456, 15.799], [0.278, 0.039, 5.412], [2.464, 6.873, 5.678], [4.893, 5.794, 11.695], [0.528, 1.597, 7.601], [10.014, 7.663, 10.862], [1.073, 1.298, 6.071], [8.047, 2.306, 19.727], [2.473, 5.452, 16.544], [9.207, 4.967, 21.491], [2.79, 8.603, 25.203], [1.32, 8.606, 23.81], [2.382, 8.49, 19.828], [9.291, 8.614, 23.602], [2.792, 1.601, 25.202], [9.123, 8.81, 21.534], [10.504, -0.091, 21.908], [7.585, 5.226, 20.392], [1.645, 10.354, 25.624], [6.415, 3.738, 17.237], [2.791, 5.099, 25.2], [10.708, 3.352, 24.087], [2.598, 1.567, 19.872], [8.045, 5.104, 25.187], [4.089, 6.851, 25.573], [5.454, 6.853, 24.097], [3.895, 1.542, 21.459], [4.088, 10.352, 25.578], [7.982, 3.308, 22.018], [4.45, 6.525, 17.878], [10.153, 6.866, 21.805], [9.291, 1.603, 23.605], [7.994, 0.103, 21.534], [1.323, 5.101, 23.804], [5.452, 10.353, 24.1], [1.334, 3.287, 20.159], [1.479, 3.272, 15.309], [5.191, 10.305, 21.982], [2.516, 6.815, 21.72], [4.037, 8.607, 23.617], [5.096, 6.795, 21.774], [10.46, 4.984, 19.908], [5.476, 1.609, 20.088], [2.905, 7.154, 14.744], [6.567, 8.604, 23.804], [5.455, 3.352, 24.097], [1.323, 10.37, 20.106], [10.529, 3.356, 21.904], [6.569, 1.601, 23.81], [5.062, 4.66, 19.82], [10.71, 6.853, 24.086], [3.782, 8.542, 21.432], [9.342, 6.856, 25.555], [6.898, 10.351, 25.622], [8.044, 8.604, 25.189], [9.295, 5.105, 23.602], [3.782, 5.141, 21.484], [1.644, 3.353, 25.624], [9.34, 10.356, 25.566], [4.041, 1.6, 23.616], [7.387, 8.319, 20.815], [4.458, 0.973, 15.604], [0.843, 6.963, 18.079], [8.046, 1.602, 25.193], [10.706, 10.356, 24.09], [4.089, 3.348, 25.573], [6.454, 10.208, 20.264], [9.198, 1.696, 21.436], [6.569, 5.104, 23.803], [6.9, 3.356, 25.618], [1.647, 6.85, 25.618], [2.729, 3.344, 21.643], [9.339, 3.355, 25.558], [1.136, 6.83, 20.14], [4.041, 5.099, 23.617], [6.57, 3.413, 20.581], [1.323, 1.604, 23.808], [6.9, 6.855, 25.617], [5.19, 3.359, 22.038], [5.019, 8.836, 19.795], [6.268, 6.86, 19.357], [2.507, 5.165, 19.799], [10.296, 8.723, 19.906], [7.206, 4.444, 11.568], [10.763, 4.969, 16.752], [1.098, 1.553, 16.69], [10.19, 0.724, 11.648], [1.6, 3.391, 18.102], [1.118, 10.258, 18.039], [10.57, 1.604, 19.918], [8.074, 7.347, 18.364], [9.572, 8.669, 17.535], [2.818, 7.86, 16.895], [3.534, 1.984, 16.954], [7.838, -0.257, 14.456], [3.459, 1.387, 13.928], [1.087, 7.872, 13.595], [2.762, 7.27, 12.117], [9.737, 8.912, 11.9], [3.866, 4.251, 17.802], [6.453, 1.006, 15.728], [2.713, 10.301, 21.638], [4.798, 4.142, 15.322], [8.924, 4.852, 12.964], [7.516, 10.313, 18.563], [6.532, 6.055, 15.886], [3.847, 9.738, 16.076], [8.119, 6.774, 13.821], [9.235, 0.283, 16.388], [2.799, 4.868, 14.198], [9.759, 2.918, 17.029], [7.586, 3.957, 14.74], [7.882, 1.787, 17.52], [9.169, 6.417, 16.2], [6.392, 10.312, 12.732]]}, "run_times": ["melt and quench of 2 cells with the learned potential PET-MAD, 64 runs (180 atoms): 2,198 to 5,347 s each on 4 vCPUs (AMD EPYC, Intel Xeon).", "r²SCAN relaxation, 127 runs (180 atoms): 214 to 1,680 s each on 16 vCPUs (AMD EPYC, Intel Xeon).", "HSE06 single point, 4 runs (180 atoms): 546 to 1,137 s each on 16 vCPUs (AMD EPYC, Intel Xeon)."]}